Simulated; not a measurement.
{"formula": "Sb2OSe2", "space_group": "Cmc2_1", "property": "band gap", "method": {"name": "HSE06, without phonons or spin–orbit coupling, but for the values that name the coupling", "program": "dft", "known_error": "In our tests on 27 semiconductors to which it gave under 1 eV, HSE06 missed the measured gap by 0.2 eV on average."}, "notes": ["HSE06's band edges were sought on its k-mesh, at points where the ground state's bands lie at or near their edges, and where its own levels pointed to a narrower gap. So a place that symmetry doesn't fix is usually taken from those bands, and is only rough.", "The change that spin–orbit coupling makes to the gap is from HSE06 made self-consistent with it.", "In our tests on 16 gaps under 4 eV, HSE06 with the coupling was 0.2 eV narrower than measured on average, and it can be 1 eV narrower in an ionic crystal.", "Coordinates of k are in the reciprocal axes of the conventional cell."], "values": {"band_gap_eV": 0.84, "gap_type": "indirect", "valence_top_at": "near k = (0.38, 1, 0)", "conduction_bottom_at": "near k = (0, 0.55, 0)", "least_direct_gap_eV": 1.11, "least_direct_gap_at": "near k = (0, 0.5, 0)", "band_gap_with_spin_orbit_eV": 0.62, "least_direct_gap_with_spin_orbit_eV": 0.87}, "structure": {"cell": {"a": 3.923, "b": 15.444, "c": 7.897}, "sites": [["Sb", "4a", 0, 0.0643, 0], ["Sb", "4a", 0, 0.3331, 0.1707], ["O", "4a", 0, 0.1065, 0.7554], ["Se", "4a", 0, 0.2879, 0.516], ["Se", "4a", 0, 0.4541, 0.892]], "relaxed_in": "r²SCAN", "starting_structure": "a calculated one from the Alexandria database"}, "ground_state": {"method": "r²SCAN", "program": "dft", "energy_above_hull_meV_per_atom": 125, "band_gap_eV": 0.6, "band_gap_with_spin_orbit_eV": 0.4, "magnetic_order": "none"}, "notes_on_the_results": {"notes": ["The remaining notes are on the crystal's structure and ground state.", "Another structure of this formula, one built by analogy with a form of Sb₂OS₂, in space group P-1, whose strongest bonds, judged by their lengths, form layers, lies 118 meV per atom below the crystal."]}, "run_times": {"this_property": ["HSE06 single point with band energies, 2 runs (10 atoms): 21 s (36 k-points, bands at 3 k-points) and 47 s (80 k-points, bands at 6 k-points) on 16 vCPUs (Intel Xeon).", "HSE06+SOC single point with band energies (10 atoms, 36 k-points, bands at 3 k-points): 84 s on 32 vCPUs (AMD EPYC).", "Together these used 63 vCPU-minutes."]}}